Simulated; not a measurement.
{"formula": "NiB", "space_group": "Cmcm", "property": "relaxed structure and ground state", "method": {"name": "PBE", "program": "dft", "in_general": "The crystal is relaxed with density functional theory in a plane-wave PAW code, using PBE, a GGA functional, with spin. DFT starts from a learned potential's guess (PET-MAD or PET-OMat) where that lies near the starting structure, and from the starting structure too where the guess goes far. A few collinear magnetic orders are tried wherever a moment survives, and the relaxation keeps the starting symmetry unless such an order lowers it. All this is at 0 K, for perfectly ordered crystals, without zero-point energy, spin–orbit coupling, a Hubbard U or long-range dispersion forces."}, "structure": {"cell": {"a": 2.947, "b": 7.363, "c": 2.983}, "sites": [["Ni", "4c", 0, 0.1469, 0.25], ["B", "4c", 0, 0.4332, 0.25]], "relaxed_in": "PBE", "starting_structure": "a measured one from the Crystallography Open Database", "before_relaxation": {"space_group": "Cmcm", "cell": {"a": 2.925, "b": 7.396, "c": 2.966}, "sites": [["Ni", "4c", 0, 0.146, 0.25], ["B", "4c", 0, 0.44, 0.25]]}}, "values": {"volume_Å3_per_atom": 8.09, "density_g_per_cm3": 7.13, "formation_energy_eV_per_atom": -0.243, "band_gap_eV": 0.0, "magnetic_order": "none"}, "measured": ["Measured at an unlisted temperature: a = 2.925 Å, b = 7.396 Å and c = 2.966 Å (Wyckoff, Crystal Structures, volume 1, 1963; COD 9008947). The relaxed volume is 0.9% larger. In the measured cell, the relaxed fractional coordinates put every atom within 0.05 Å of its measured place."], "notes_on_the_results": {"notes": ["Relaxed NiB: space group Cmcm, 4 atoms in the primitive cell, 8.09 Å³ per atom, 7.13 g/cm³", "Neighbours: Ni has 7 B (1 at 2.11, 2 at 2.16 and 4 at 2.18 Å) and 6 Ni (4 at 2.59 and 2 at 2.63 Å). B has 2 B at 1.79 Å (113° apart) and 7 Ni (1 at 2.11, 2 at 2.16 and 4 at 2.18 Å).", "Formation energy: −0.243 eV per atom, from ferromagnetic fcc Ni (space group Fm-3m) and α-rhombohedral B (space group R-3m).", "Magnetism: no moments. No lower state came from starting with parallel spins.", "Band gap (PBE): none, so it is a metal. Its electrons could fill whole bands, but these overlap the next by at least 1.89 eV. The density of states at the Fermi level, averaged over about 0.1 eV, is 0.29 per eV per atom."]}, "run_times": {"this_calculation": ["PBE single point, 4 runs (4 atoms): from 6 s to 10 s (both of those: 960 k-points, spin-polarised, light settings) on 4 vCPUs (AMD EPYC), summing to 30 s.", "PBE relaxation (4 atoms, 1,200 k-points, 8 steps): 21 s on 4 vCPUs (AMD EPYC).", "PBE relaxation (4 atoms, 6,600 k-points, 8 steps): 11 s on 16 vCPUs (AMD EPYC).", "PBE single point with band energies (4 atoms, 1,440 k-points, bands at 1,002 k-points): 10 s on 4 vCPUs (AMD EPYC).", "Together these used 7.0 vCPU-minutes."]}}